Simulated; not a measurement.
{"formula": "CrSnF4", "space_group": "C2/c", "property": "Mössbauer parameters", "of": {"nucleus": "119Sn"}, "method": {"name": "r²SCAN", "program": "dft", "known_error": "In our tests its isomer shifts missed 27 measured ones by 0.12 mm/s on average, and its splittings were typically a quarter off, and too large for tin(II)."}, "notes": ["The parameters are for atoms at rest. Velocities are for the γ ray of 23.87 keV. They are calculated without the U, on the structure and in the magnetic order that r²SCAN+U gave. The splitting has the sign of eQVzz, for the excited level's tabulated quadrupole moment Q of −132 mb (Stone, IAEA, INDC(NDS)-0833, 2021).", "The hyperfine field rests on the calculated magnetic order, leaves out its orbital and dipolar parts, and isn't given as a value. At Sb in Pd₂MnSb it was 15% too large (Phys. Rev. C 13, OSTI 7362589).", "The isomer shift is against CaSnO₃ or SnO₂, from the density at the nucleus by a straight line that is fitted to the measured shifts of 27 sites. How well it ranks similar crystals hasn't been tested.", "Spin–orbit coupling is left out, which can move the gradients at and beside Sn. In our tests it moved some heavy elements' by next to nothing, and Bi's in Bi₂Se₃ by over half.", "The gradients are those of the magnetic state, whose order, uneven filling of the orbitals or slight distortion can give a site a gradient or an asymmetry that the structure's symmetry forbids.", "The remaining notes are on the crystal's structure and ground state.", "In our tests on five chlorides and bromides, the gap in r²SCAN with a U was up to 1.5 eV too narrow. We have tested no fluoride, whose gap may be several eV too narrow.", "r²SCAN+U can choose the wrong magnetic order, or give one to a crystal that really has none."], "caution": "The crystal's structure or ground state is in some doubt; see the notes after the results.", "values": {"sites": {"Sn": {"isomer_shift_mm_per_s": 3.53, "quadrupole_splitting_mm_per_s": 1.94, "Vzz_1e21_V_per_m2": -23.0, "asymmetry": 0.29, "Vzz_axis": "along b", "contact_hyperfine_field_T": null}}}, "structure": {"cell": {"a": 14.036, "b": 4.958, "c": 5.358, "beta": 111.41}, "sites": [["Cr", "4c", 0.25, 0.25, 0], ["Sn", "4e", 0, 0.2471, 0.25], ["F", "8f", 0.0855, 0.072, 0.9926], ["F", "8f", 0.1969, 0.4381, 0.6484]], "relaxed_in": "r²SCAN+U (U = 1 eV on Cr)", "starting_structure": "a calculated one from the Alexandria database"}, "ground_state": {"method": "r²SCAN+U", "program": "dft", "energy_above_hull_meV_per_atom": 81, "magnetic_order": "antiferromagnetic"}, "notes_on_the_results": {"notes": ["At Sn the calculation gives a contact hyperfine field of zero.", "By Löwdin's projections, Sn's valence shell holds 1.74 s and 1.15 p electrons, of which the p orbital along the axis of Vzz holds 0.53 electrons, and the two across it 0.31 each on average. These counts move charge from anions to cations, so they compare only between sites with like neighbours, and to about 0.03 electron. In our tests such counts followed large changes of a gradient, but not always those of about 10%. In a few test crystals an s electron was worth about +3.6 mm/s of shift, and a p electron −0.4.", "The remaining notes are on the crystal's structure and ground state.", "The crystal's relaxation began in space group P-1 with 12 atoms in the primitive cell, and ended within 0.03 Å of the higher symmetry of space group C2/c.", "The electrons with a U may settle in several states, and this is the lowest that a search found in this cell."]}, "run_times": {"this_property": ["r²SCAN single point, 3 runs (24 atoms, spin-polarised): from 16 s (32 k-points) to 39 s (100 k-points) on 16 vCPUs (AMD EPYC), summing to 84 s.", "r²SCAN single point with electric field gradients (24 atoms, 100 k-points, spin-polarised): 44 s on 16 vCPUs (AMD EPYC).", "Together these used 34 vCPU-minutes."]}}